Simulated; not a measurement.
{"formula": "CoZrF6", "space_group": "R-3", "property": "magnetic ground state among collinear orders", "method": {"name": "r²SCAN+U (U = 2.3 eV on Co)", "program": "dft", "known_error": "On oxides and halides with a U in our tests, it told rightly whether a magnet has a net moment or is an antiferromagnet in 158 of 184, missed measured ordered moments by 0.3 μB on average, and gave an order to 10 of 11 that really have none. Its competing phases and elements may have used any of our builds. Put on one zero, their energies agreed within 0.13 meV per atom in nine of ten, but about one magnetic run in fifty ended in another state."}, "notes": ["The moments are spins alone, and a site's is that within a sphere whose radius is about 0.4 of its atom's shortest bond.", "In our tests on five chlorides and bromides, the gap in r²SCAN with a U was up to 1.5 eV too narrow. We have tested no fluoride, whose gap may be several eV too narrow."], "caution": "Some of these results are doubtful; see the notes after them.", "structure": {"cell": {"a": 5.483, "c": 13.909}, "sites": [["Co", "3a", 0, 0, 0], ["Zr", "3b", 0, 0, 0.5], ["F", "18f", -0.0773, 0.2589, 0.9169]], "relaxed_in": "r²SCAN+U (U = 2.3 eV on Co)", "starting_structure": "a calculated one from the Open Quantum Materials Database"}, "values": {"magnetic_order": "antiferromagnetic", "kind_of_order_is_decided_in_this_method": true, "net_moment_μB_per_formula_unit": 0.0, "site_moments_μB": {"Co": [2.66, -2.66]}, "list_of_orders": [{"order": "the ground state's order (spins opposed in 2/3 of the Co–Co pairs at 5.48 Å and 1/3 at 5.61 Å)", "energy_meV_per_magnetic_atom": -1.0}, {"order": "spins opposed in none of the Co–Co pairs at 5.48 Å and all at 5.61 Å", "energy_meV_per_magnetic_atom": -1.0}, {"order": "spins opposed in 2/3 of the Co–Co pairs at 5.48 Å and 2/3 at 5.61 Å", "energy_meV_per_magnetic_atom": -0.2}, {"order": "parallel spins", "energy_meV_per_magnetic_atom": 0}]}, "ground_state": {"method": "r²SCAN+U", "program": "dft", "energy_above_hull_meV_per_atom": 21}, "notes_on_the_results": {"notes": ["By their coarse meshes of k-points, the list's energies can be several meV off.", "The crystal's relaxation moved far from the starting structure.", "Spins are opposed in 2/3 of the Co–Co pairs at 5.48 Å and in 1/3 at 5.61 Å. The spins form alternating (101) layers, 4.5 Å apart.", "This is the lowest state found from nine collinear starts. The list's distances and energies, per Co, are from rougher runs with fewer k-points, on the structure relaxed from parallel spins. With the full k-points, and relaxed only where that promised a gain, this state lies 1.0 meV per Co below parallel spins. Relaxing this order promised next to no gain, so its structure is the one to which the parallel start relaxed. The list leaves out the state without moments, which lies at +2956.", "The electrons with a U may settle in several states, and this is the lowest that a search found in this cell."]}}